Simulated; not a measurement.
{"formula": "CaY2Te2Se2", "space_group": "P2/m", "property": "surface energy and band edges", "of": {"face": "(0 0 1)", "termination": "half a plane of Ca, with Te at 1.64 Å beneath it as cut"}, "method": {"name": "r²SCAN+rVV10 on a slab, with HSE06 for the band edges that are marked so", "program": "dft", "known_error": "In our tests on ten faces, ionisation energies were on average 0.4 eV off in HSE06 and 0.8 in r²SCAN, and up to 1.1 and 1.7 too low (MgO), and seven faces' affinities 0.3 and 0.4 eV off on average, and up to 0.9 and 1.2; the surface energy is untested."}, "notes": ["The cut leaves half of one plane on each side, and a face that ends in a whole plane can have very different values.", "The cut breaks 6.5 Ca–Te (3.17 Å) and 3.2 Ca–Se (2.88 Å) bonds per nm², for the two new faces together.", "The slab is bare and stoichiometric. A learned potential (PET-OMat) chose its cut and starting positions, from which r²SCAN+rVV10 relaxed it, with its middle held. A reconstruction may have been missed.", "The remaining notes are on the crystal's structure and ground state.", "The gap in r²SCAN+rVV10 is typically 20 to 30% too narrow, by our tests.", "With spin–orbit coupling a gap in r²SCAN+rVV10 is usually too narrow, so it needn't be nearer the real one than the gap without."], "structure": {"cell": {"a": 7.185, "b": 4.284, "c": 7.276, "beta": 102.63}, "sites": [["Ca", "1a", 0, 0, 0], ["Y", "1f", 0, 0.5, 0.5], ["Y", "1g", 0.5, 0, 0.5], ["Te", "2n", 0.2821, 0.5, 0.2316], ["Se", "2m", 0.2153, 0, 0.7095]], "relaxed_in": "r²SCAN+rVV10", "starting_structure": "a calculated one, made by putting other elements into a structure from the Materials Project or the Crystallography Open Database and relaxing it with the learned potential PET-OMat", "slab": {"atoms": 42, "thickness_A": 21.3, "surface_cell": {"a": 7.19, "b": 8.57, "gamma": 90.0}}}, "values": {"surface_energy_J_per_m2": 0.59, "ionisation_energy_eV": 3.58, "electron_affinity_eV": 2.25, "ionisation_energy_hse06_eV": 3.77, "electron_affinity_hse06_eV": 2.05, "gap_at_face_eV": 1.33, "tensile_surface_stress_averaged_over_directions_N_per_m": -0.3, "outer_atoms_move_out_from_slab_middle_A": {"Ca": -0.43}}, "ground_state": {"method": "r²SCAN+rVV10", "program": "dft", "energy_above_hull_meV_per_atom": 23, "magnetic_order": "none"}, "notes_on_the_results": {"notes": ["The values leave out spin–orbit coupling, which takes the crystal's gap from 1.33 to 1.11 eV, and can move both band edges."]}, "run_times": {"this_property": ["The learned potential PET-OMat, first guess at the structure, which DFT may not use (7 atoms): 8 s on 4 vCPUs (Intel Xeon).", "The learned potential PET-OMat, screening and relaxations of candidate slabs, 3 runs (at most 128 atoms): from 53 s (1 face) to 4.2 min (13 faces) on 16 vCPUs (AMD EPYC), summing to 6.0 min.", "r²SCAN+rVV10 relaxation in a fixed cell, 6 runs (cell with vacuum): from 22 s (28 atoms, 6 k-points, 6 steps) to 1.7 min (56 atoms, 12 k-points, 6 steps) on 16 vCPUs (AMD EPYC), summing to 4.0 min.", "r²SCAN+rVV10 single point, 9 runs: from 9 s (14 atoms, 84 k-points) to 62 s (56 atoms, 14 k-points, cell with vacuum) on 16 vCPUs, summing to 3.8 min.", "r²SCAN+rVV10 single point, 3 runs: from 14 s (7 atoms, 72 k-points) to 22 s (28 atoms, 4 k-points, cell with vacuum) on 4 vCPUs (AMD EPYC), summing to 53 s.", "r²SCAN+rVV10 single point with band energies, 3 runs (cell with vacuum): from 55 s (42 atoms, 9 k-points, bands at 16 k-points) to 2.4 min (56 atoms, 14 k-points, bands at 15 k-points) on 16 vCPUs, summing to 4.2 min.", "r²SCAN+rVV10 single point with band energies, 2 runs (7 atoms, bands at 1 k-point): 10 s (45 k-points) and 13 s (80 k-points) on 4 vCPUs (AMD EPYC).", "HSE06 single point with band energies (7 atoms, 80 k-points, bands at 3 k-points): 22 s on 16 vCPUs (AMD EPYC).", "HSE06 single point, 3 runs (4 k-points, cell with vacuum): from 53 s (28 atoms) to 2.5 min (42 atoms) on 16 vCPUs (AMD EPYC), summing to 4.5 min.", "Together these used 6.2 vCPU-hours.", "These runs were for 3 cuts of its faces together."]}}